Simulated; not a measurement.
{"formula": "C3H7NO2", "space_group": "Pna2_1", "property": "electric field gradients and quadrupole couplings", "method": {"name": "r²SCAN+rVV10", "program": "dft", "known_error": "In our tests on 74 crystals, 83 quadrupole couplings of various elements lay typically 10% from the measured ones, and within 25% four times in five, though small ones can be far off."}, "notes": ["The gradients are for atoms at rest. Vzz is the tensor's principal value of largest size. A coupling is the size of eQVzz/h, for the isotope's tabulated quadrupole moment Q (Stone, IAEA, INDC(NDS)-0833, 2021). A site's number counts its element's sites in the structure's order.", "Our tests had no ²H, and no ¹⁴N in a molecule. Where water or a CH₃, NH₃ or NH₄ group turns, a measured coupling is an average, and can be far smaller.", "The remaining notes are on the crystal's structure and ground state.", "In a crystal of molecules, the gap in r²SCAN+rVV10 was typically 35 to 45% narrower than by G₀W₀ in our tests."], "structure": {"cell": {"a": 11.773, "b": 5.852, "c": 5.81}, "sites": [["C", "4a", 0.0902, -0.0022, 0], ["C", "4a", 0.1442, 0.3031, 0.2864], ["C", "4a", 0.1637, 0.2071, 0.0443], ["H", "4a", 0.0003, 0.0434, 0.0039], ["H", "4a", 0.0566, 0.4434, 0.8813], ["H", "4a", 0.106, 0.8661, 0.1286], ["H", "4a", 0.1095, 0.9271, 0.8305], ["H", "4a", 0.1516, 0.3166, 0.7042], ["H", "4a", 0.1963, 0.5188, 0.8928], ["H", "4a", 0.2535, 0.1631, 0.0249], ["O", "4a", 0.0896, 0.4843, 0.3084], ["O", "4a", 0.1856, 0.1856, 0.4494], ["N", "4a", 0.1391, 0.3848, 0.8693]], "relaxed_in": "r²SCAN+rVV10", "starting_structure": "a measured one from the Crystallography Open Database"}, "values": {"sites": {"C1": {"Vzz_1e21_V_per_m2": 1.21, "asymmetry": 0.35}, "C2": {"Vzz_1e21_V_per_m2": 3.82, "asymmetry": 0.25}, "C3": {"Vzz_1e21_V_per_m2": 3.28, "asymmetry": 0.15}, "H1": {"Vzz_1e21_V_per_m2": 2.75, "asymmetry": 0.03, "isotope": "2H", "quadrupole_coupling_size_MHz": 0.19, "highest_NQR_line_MHz": 0.144}, "H2": {"Vzz_1e21_V_per_m2": 2.73, "asymmetry": 0.07, "isotope": "2H", "quadrupole_coupling_size_MHz": 0.189, "highest_NQR_line_MHz": 0.145}, "H3": {"Vzz_1e21_V_per_m2": 2.74, "asymmetry": 0.02, "isotope": "2H", "quadrupole_coupling_size_MHz": 0.189, "highest_NQR_line_MHz": 0.143}, "H4": {"Vzz_1e21_V_per_m2": 2.8, "asymmetry": 0.03, "isotope": "2H", "quadrupole_coupling_size_MHz": 0.193, "highest_NQR_line_MHz": 0.147}, "H5": {"Vzz_1e21_V_per_m2": 2.15, "asymmetry": 0.04, "isotope": "2H", "quadrupole_coupling_size_MHz": 0.148, "highest_NQR_line_MHz": 0.113}, "H6": {"Vzz_1e21_V_per_m2": 2.36, "asymmetry": 0.06, "isotope": "2H", "quadrupole_coupling_size_MHz": 0.163, "highest_NQR_line_MHz": 0.125}, "H7": {"Vzz_1e21_V_per_m2": 2.57, "asymmetry": 0.07, "isotope": "2H", "quadrupole_coupling_size_MHz": 0.178, "highest_NQR_line_MHz": 0.137}, "O1": {"Vzz_1e21_V_per_m2": -13.9, "asymmetry": 0.32, "isotope": "17O", "quadrupole_coupling_size_MHz": 8.62, "highest_NQR_line_MHz": 2.53}, "O2": {"Vzz_1e21_V_per_m2": -11.1, "asymmetry": 0.79, "isotope": "17O", "quadrupole_coupling_size_MHz": 6.84, "highest_NQR_line_MHz": 1.88}, "N": {"Vzz_1e21_V_per_m2": 2.68, "asymmetry": 0.3, "Vzz_axis": "towards a neighbouring C", "isotope": "14N", "quadrupole_coupling_size_MHz": 1.32, "highest_NQR_line_MHz": 1.09}}}, "ground_state": {"method": "r²SCAN+rVV10", "program": "dft", "energy_above_hull_meV_per_atom": 75, "magnetic_order": "none"}, "notes_on_the_results": {"notes": ["By Löwdin's projections, N's p orbital along the axis of Vzz holds 1.26 electrons, and the two across it 1.42 each on average. These counts move charge from anions to cations, so they compare only between sites with like neighbours, and to about 0.03 electron. In our tests an imbalance of under 0.2 electron followed the gradient poorly.", "The remaining notes are on the crystal's structure and ground state.", "Its volume ends 5% smaller than in the measured structure from which it began. The calculation leaves out thermal and zero-point expansion."]}, "run_times": {"this_property": ["r²SCAN+rVV10 single point with electric field gradients (52 atoms, 100 k-points): 19 s on 16 vCPUs (Intel Xeon).", "r²SCAN+rVV10 single point (52 atoms, 100 k-points): 13 s on 16 vCPUs (AMD EPYC).", "Together these used 8.5 vCPU-minutes."]}}